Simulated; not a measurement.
{"formula": "TaRuSb", "space_group": "F-43m", "property": "elastic stiffness", "method": {"name": "r²SCAN, from the stresses under strains of about 1% with the atoms relaxed, at 0 K", "program": "dft", "known_error": "In our tests of r²SCAN on semiconductors and insulators without moments, the bulk modulus was typically 6% from the measured one (167 crystals), and the shear modulus 4%, mostly too high (57)."}, "notes": ["The constants are the independent ones, in Voigt's notation.", "The first three moduli are a polycrystal's, as Hill's means of Reuss's and Voigt's bounds, and they give the sound speeds and the Debye temperature. The hydrostatic bulk modulus is a single crystal's, in the limit of zero pressure. The minimum conductivity is Cahill's estimate of what vibrations alone would carry in the same solid fully disordered, at high temperature, and isn't the crystal's.", "An elastically stable crystal can still have unstable vibrations.", "The values leave out spin–orbit coupling."], "caution": "The crystal's structure or ground state is in some doubt; see the notes after the results.", "values": {"bulk_modulus_GPa": 192, "shear_modulus_GPa": 77.9, "young_modulus_GPa": 206, "poisson_ratio": 0.32, "elastically_stable": true, "elastic_constants_GPa": {"C11": 293, "C12": 141, "C44": 79.0}, "density_g_per_cm3": 11.5, "hydrostatic_bulk_modulus_GPa": 192, "bulk_modulus_bounds_GPa": [192, 192], "shear_modulus_bounds_GPa": [77.9, 77.9], "universal_anisotropy_index": 0.0, "bulk_over_shear_modulus": 2.46, "young_moduli_along_x_y_z_GPa": [202, 202, 202], "linear_compressibilities_along_x_y_z_per_TPa": [1.74, 1.74, 1.74], "longitudinal_sound_speed_km_per_s": 5.07, "transverse_sound_speed_km_per_s": 2.6, "mean_sound_speed_km_per_s": 2.91, "debye_temperature_K": 323, "minimum_lattice_thermal_conductivity_W_per_m_K": 0.79}, "structure": {"cell": {"a": 6.154}, "sites": [["Ta", "4a", 0, 0, 0], ["Ru", "4c", 0.25, 0.25, 0.25], ["Sb", "4b", 0.5, 0.5, 0.5]], "relaxed_in": "r²SCAN", "starting_structure": "a calculated one from the Materials Project"}, "ground_state": {"method": "r²SCAN", "program": "dft", "energy_above_hull_meV_per_atom": 0, "magnetic_order": "none"}, "notes_on_the_results": {"notes": ["The remaining notes are on the crystal's structure and ground state.", "Without spin–orbit coupling, a narrow gap in r²SCAN of a compound of Sb, Te, Hg or Tl can be too wide as well as too narrow."]}, "run_times": {"this_property": ["r²SCAN relaxation in a fixed cell for the elastic constants, 2 runs (3 atoms, 7×7×7 k-mesh, 4 steps): 12 to 25 s each on 4 vCPUs."]}}